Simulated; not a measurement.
{"formula": "LuBiO3", "space_group": "C2/c", "property": "large polarons", "method": {"name": "r²SCAN, by Fröhlich's model and Feynman's solution of it, from the band masses, the Born charges and the vibrations at Γ", "program": "dft", "known_error": "In our tests on six simple semiconductors and halides, the electrons' coupling lay within 20% of the value that follows from measurements in five (listed by Devreese, arXiv:cond-mat/0004497) and was half of it in CuCl (whose measured phonon we took from memory), and holes, edges of d or f bands and compounds of Pb, Bi or Po weren't tested."}, "notes": ["Spin–orbit coupling is left out. Where an edge is made of the levels of Bi, other than s levels, it can change that carrier's mass severalfold, and the other values change with the mass.", "Masses are in electron masses, at the polar phonons' energy from each band edge, and α is the Fröhlich coupling. The model leaves out short-range forces, which can trap a carrier whatever its α.", "Here k is in the reciprocal vectors of the cell that is given.", "The remaining notes are on the crystal's structure and ground state.", "With spin–orbit coupling a gap in r²SCAN is usually too narrow, so it needn't be nearer the real one than the gap without."], "values": {"electron_frohlich_coupling": 2.57, "electron_polaron_binding_meV": 119, "electron_polaron_mass_m_e": 1.1, "hole_frohlich_coupling": null, "hole_polaron_binding_meV": null, "hole_polaron_mass_m_e": null, "mean_longitudinal_polar_phonon_meV": 44}, "structure": {"cell": {"a": 10.25, "b": 6.096, "c": 10.459, "beta": 108.45}, "sites": [["Lu", "4c", 0.25, 0.25, 0], ["Lu", "4e", 0, 0.2497, 0.25], ["Bi", "8f", 0.1362, 0.1689, 0.6347], ["O", "8f", 0.0774, 0.1713, 0.0792], ["O", "8f", 0.1489, 0.0356, 0.8274], ["O", "8f", 0.1673, 0.4593, 0.368]], "relaxed_in": "r²SCAN", "starting_structure": "a calculated one from the Alexandria database"}, "ground_state": {"method": "r²SCAN", "program": "dft", "energy_above_hull_meV_per_atom": 31, "magnetic_order": "none"}, "notes_on_the_results": {"notes": ["ε∞ is 4.64 and ε₀ is 25.8, and 1/ε∞ − 1/ε₀, as a mean over directions, is 0.174. The longitudinal polar modes that screen most lie between 9 and 74 meV. One mean stands for them only roughly.", "Electrons, at the zone-boundary point k = (1, 0, 0): the conductivity mass is 0.61, and α uses ⟨√m⟩² = 0.63. Summed over the polar modes, α is 2.57, and with a mean phonon of 45 meV the length √(ħ/2mω) is 11.6 Å. The polaron is bound by 119 meV, and its mass is 1.1.", "Holes, at a point near k = (0.65, 0.14, −0.44): the conductivity mass is 0.58, and α uses ⟨√m⟩² = 6.8. Summed over the polar modes, α is 8.31, and with a mean phonon of 45 meV the length √(ħ/2mω) is 3.5 Å. The polaron is bound by 463 meV, and its mass is 2.4. With the band's anisotropy, the coupling is taken to add to the polaron's mass as α = 5.14 would in a round band. By direction and band, the masses run from about 1.6 to 28 or more, so one mass stands for them only roughly. The polaron's binding and mass are unsure, since so strongly coupled a carrier may well trap itself and hop, which a large polaron's model doesn't describe. None of these numbers for the holes counts as a value, since in some directions their band turns back short of the energy at which its mass is fitted, which can make the conductivity mass several times too light, and since in r²SCAN another valley at the zone-boundary point k = (0.5, 0.5, −0.5), or a flat stretch of the band, lies within 0.05 eV of their edge, and the model leaves that out.", "The remaining notes are on the crystal's structure and ground state.", "The crystal's relaxation began in space group Cc with 20 atoms in the primitive cell, and ended within 0.03 Å of the higher symmetry of space group C2/c.", "Without spin–orbit coupling, a wide gap in r²SCAN of an oxide of Bi is typically within about 10% of the measured edge of absorption."]}, "run_times": {"this_property": ["r²SCAN DFPT Γ-point phonons, permittivity and Born charges with their ground state (20 atoms, 32 k-points, further k-points of its own for the field's response): 71 s on 16 vCPUs (AMD EPYC).", "r²SCAN DFPT Γ-point phonons with their ground state (20 atoms, 108 k-points): 2.6 min on 16 vCPUs (AMD EPYC).", "r²SCAN single point with band energies, 2 runs (20 atoms, 32 k-points): 68 s (bands at 105 k-points) and 2.3 min (bands at 393 k-points) on 16 vCPUs (Intel Xeon).", "r²SCAN single point with band energies, 3 runs (20 atoms, 32 k-points): from 32 s (bands at 1 k-point) to 60 s (bands at 22 k-points) on 4 vCPUs (Intel Xeon), summing to 2.2 min.", "Together these used 2.1 vCPU-hours."]}}